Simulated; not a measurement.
{"formula": "Ce3Pb5Sn2", "space_group": "Cmmm", "property": "Bader charges", "method": {"name": "r²SCAN, with Bader's analysis of the density", "program": "our DFT code", "known_error": "In our tests on over 100 crystals, our DFT code's and VASP's mean charges of an element differed by 0.01 e in the median, and by about 0.3 e at most, in perchlorates, where our DFT code's match a calculation with all the electrons."}, "notes": ["A Bader charge is not an oxidation state: in a salt it's usually smaller, and in an alloy it also counts how the atoms share the space.", "Our own script averages the atoms' charges, and gives any maximum of the density on a bond between two like atoms of a non-metal or metalloid to those atoms.", "Electrons between the atoms, as in an electride, count as an atom's unless the density has a maximum there.", "The values leave out spin–orbit coupling.", "The remaining notes are on the crystal's structure and ground state.", "r²SCAN leaves the 4f electron of trivalent Ce at the Fermi level, which can make an insulator a metal. A partly filled 4f shell has several states in r²SCAN, and a calculation can end in one that is up to 0.1 eV per atom above the lowest.", "r²SCAN can give a metal moments that are too large, or that the real one lacks, and can choose the wrong order."], "caution": "The crystal's structure or ground state is in some doubt; see the notes after the results.", "values": {"mean_charges_e": {"Ce": 1.33, "Pb": -0.45, "Sn": -0.86}, "mean_basin_volumes_Å3": {"Ce": 23.6, "Pb": 31.1, "Sn": 33.9}}, "structure": {"cell": {"a": 4.616, "b": 26.542, "c": 4.801}, "sites": [["Ce", "2a", 0, 0, 0], ["Ce", "4i", 0, 0.1881, 0], ["Pb", "2c", 0.5, 0, 0.5], ["Pb", "4i", 0, 0.4046, 0], ["Pb", "4j", 0, 0.0979, 0.5], ["Sn", "4j", 0, 0.2875, 0.5]], "relaxed_in": "r²SCAN", "starting_structure": "a calculated one from the Open Quantum Materials Database"}, "ground_state": {"method": "r²SCAN", "program": "our DFT code", "energy_above_hull_meV_per_atom": 0, "magnetic_order": "ferrimagnetic", "kind_of_order_is_decided_in_this_method": false}, "notes_on_the_results": {"notes": ["The remaining notes are on the crystal's structure and ground state.", "The magnetic order is undecided, since the lowest states are too close to rank with confidence."]}, "run_times": {"this_property": ["Our DFT code, r²SCAN single point with Bader charges (10 atoms, 450 k-points, spin-polarised): 3.7 min on 16 vCPUs (Intel Xeon)."]}}